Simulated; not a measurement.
{"formula": "Na3LiNiRuO6", "space_group": "C2", "property": "magnetocrystalline anisotropy and orbital moments", "method": {"name": "r²SCAN with spin–orbit coupling, in the projected form, by second variation, without the spins' canting", "program": "dft", "known_error": "Our tests hardly cover such a crystal, and so don't give its error. r²SCAN has no unique form for spins that can tilt. On 60 random magnets with small cells, in the DFT code but with older PAW data and coarser k-meshes, the spin–orbit part in its multicollinear form, which we trust less, differed from the projected form's by a median of 21%, and had the other sign for 6."}, "notes": ["In the calculated order, spins are opposed in all of the Ni–Ru pairs at 2.98 Å and in none at 3.00 Å. The real crystal's pattern can be another.", "With 4d and 5d ions we have set three insulators against measurements, whose sizes are uncertain by a factor of two or three. For SrRu₂O₆ and NaOsO₃ r²SCAN gave the measured easy axis, but a smaller size, by up to about five times, or fifteen with canting left out. For (NH₄)₂ReF₆, with rubidium standing in for its ammonium, it gave about twice the size that a powder's susceptibility suggests, and the other sign.", "The anisotropy is for 0 K, and includes the dipolar energy. We haven't tested the orbital moments against measurements.", "An element's sites are numbered as they come in the structure.", "The remaining notes are on the crystal's structure and ground state.", "r²SCAN+U can choose the wrong magnetic order, or give one to a crystal that really has none."], "caution": "Some of these results are doubtful; see the notes after them.", "values": {"anisotropy_constant_MJ_per_m3": 0.74, "anisotropy_energy_meV_per_magnetic_atom": 0.28, "easy_axis": "[0.54 0 1]", "hard_axis": "[1 0 −0.21]", "direction_is_clear_of_the_known_error": null, "orbital_moments_μB": {"spins along [0.54 0 1]": {"Ni": 0.051, "Ru": -0.014, "O1": 0.004, "O2": 0.003, "O3": 0.005}, "spins along b": {"Ni": 0.056, "Ru": -0.007, "O1": 0.003, "O2": 0.002, "O3": 0.005}}}, "structure": {"cell": {"a": 5.256, "b": 8.861, "c": 5.573, "beta": 109.28}, "sites": [["Na", "2a", 0, 0, 0], ["Na", "2a", 0, 0.3185, 0], ["Na", "2a", 0, 0.6638, 0], ["Li", "2b", 0, 0.1593, 0.5], ["Ni", "2b", 0, 0.8243, 0.5], ["Ru", "2b", 0, 0.4878, 0.5], ["O", "4c", 0.2089, 0.6599, 0.7008], ["O", "4c", 0.2304, 0.3375, 0.7137], ["O", "4c", 0.2553, 0.4809, 0.3074]], "relaxed_in": "r²SCAN+U (U = 2.4 eV on Ni)", "starting_structure": "a calculated one from the Open Quantum Materials Database"}, "ground_state": {"method": "r²SCAN+U", "program": "dft", "energy_above_hull_meV_per_atom": 12, "magnetic_order": "antiferromagnetic"}, "notes_on_the_results": {"notes": ["These values may be far off, even in sign, since it is an insulator whose Ni has 4 of one spin's d orbitals, and 3 of the other's, over 80% full.", "Spin–orbit coupling is added to the collinear state by second variation. In r²SCAN the spin moments within atomic spheres are Ni ±0.95, Ru ±1.51, O1 ±0.12, O2 ±0.25, O3 ±0.06 μB. This calculation leaves out the U, so its moments and gap differ from the ground state's. The magnetic atoms are taken to be those of Ni and Ru. Without spin–orbit coupling, and on a rough k-mesh, the gap is about 0.9 eV.", "The easiest direction comes out as [0.54 0 1]. Spins along b cost 0.283 meV per magnetic atom more, and along [1 0 −0.21], the hardest, 0.479. The barrier between the first two is K = 0.74 MJ/m³. In our tests on insulators semilocal functionals have missed by as much as this K, so which direction is easiest is in some doubt.", "In meV per magnetic atom, the energy along b less that along [0.54 0 1] is made of +0.277 from spin–orbit coupling in second variation and +0.006 from the dipolar fields between the atoms (without a sample's shape). Half the change in each element's spin–orbit energy is Na −0.001, Li +0.000, Ni −0.027, Ru +0.290, O +0.017. That splits what two elements cause together equally between them, and would add up to the first part if second order were exact.", "Orbital moments are means over a site's atoms, projected on orthogonalised (Löwdin) atomic orbitals, in second variation, and positive where parallel to the atom's spin.", "The dipolar part is summed over the spin density of the run without spin–orbit coupling. It leaves out each atom's field on itself, taking an atom to be all the points that lie nearest to it. With touching spheres as the atoms, it would be +0.007 meV per magnetic atom, in place of +0.006.", "In its projected form, r²SCAN sees the spin density only along the direction that is being tested, so a tilt of the spins away from that direction has no exchange field. Symmetry lets the spins cant when they lie along some of these directions. The projected form leaves out the energy of that canting, which can exceed the whole anisotropy, and reverse its sign. Second variation in the multicollinear form, which includes canting but can also give an ion a false anisotropy, above all one of spin ½, would make the whole energy along b less that along [0.54 0 1] +0.292 meV per magnetic atom, in place of +0.283.", "The finest k-mesh has 600 points, with a smearing of 0.05 eV. The directions are compared by their free energies at that smearing. The PAW data and the cutoff, of 594 eV, are the defaults of the DFT code.", "The remaining notes are on the crystal's structure and ground state.", "The crystal has moments on Ru, which has no U, and in our tests on such compounds the gap in r²SCAN+U was typically a third of HSE06's.", "The ground state leaves out spin–orbit coupling, which is strong on Ru, and can change or remove the moments, and with them the order and any gap."]}, "run_times": {"this_property": ["r²SCAN single point (24 atoms, 75 k-points, spin-polarised): 20 s on 8 vCPUs (Intel Xeon).", "NumPy and SciPy, dipolar sum over the spin density: 8 s on 8 vCPUs (Intel Xeon).", "r²SCAN single point with force-theorem magnetic anisotropy, continued from the converged state, 2 runs (24 atoms, 75 k-points, 600-point k-mesh for the non-self-consistent bands, spin-polarised): 6.6 to 8.1 min each on 8 vCPUs (Intel Xeon).", "Together these used 2.0 vCPU-hours."]}}